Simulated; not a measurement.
{"formula": "RaS", "space_group": "Fm-3m", "property": "relaxed structure and formation energy", "method": {"name": "r²SCAN+rVV10", "program": "dft", "known_error": "On compounds with a large volume per atom in our tests, it missed measured formation enthalpies by 0.06 eV per atom and volumes by 1.7% on average."}, "notes": ["A learned potential took the relaxation's first steps, and DFT finished it. No distortion of lower symmetry was looked for, except any that an order of spins or orbitals brings, so the crystal may be unstable against one.", "The values with spin–orbit coupling rest on a further run, with no atom moved. All the others leave it out.", "The hull is built from a list of measured and predicted phases of these elements, in the same method. Most of those were relaxed by a learned potential and then loosely by DFT, which in a few left the potential's cell as it was.", "The formation energy is relative to bcc Ra and orthorhombic S₈.", "Our list of phases has no other structure of this formula, so none was compared.", "Nearly all the compounds of Ra from which the hull is built are copies of like elements' compounds, so a missing competing phase is likelier than usual.", "Radium has no stable isotope, so this crystal is radioactive.", "The gap in r²SCAN+rVV10 is typically 20 to 30% too narrow, by our tests.", "With spin–orbit coupling a gap in r²SCAN+rVV10 is usually too narrow, so it needn't be nearer the real one than the gap without."], "structure": {"cell": {"a": 6.585}, "sites": [["Ra", "4a", 0, 0, 0], ["S", "4b", 0.5, 0.5, 0.5]], "relaxed_in": "r²SCAN+rVV10", "before_relaxation": {"source": "a guess, made by putting other elements into another crystal's structure, with its cell estimated from like compounds, by learned potentials and a fit to DFT's volumes", "space_group": "Fm-3m", "cell": {"a": 6.629}, "sites": [["Ra", "4a", 0, 0, 0], ["S", "4b", 0.5, 0.5, 0.5]]}}, "values": {"formation_energy_eV_per_atom": -2.289, "energy_above_hull_meV_per_atom": 0, "cohesive_energy_eV_per_atom": 4.66, "band_gap_eV": 2.68, "gap_is_direct": true, "least_direct_gap_eV": 2.68, "density_g_per_cm3": 6.0, "volume_Å3_per_atom": 35.7, "magnetic_order": "none", "formation_energy_with_spin_orbit_eV_per_atom": -2.288, "band_gap_with_spin_orbit_eV": 2.5, "least_direct_gap_with_spin_orbit_eV": 2.5, "dimensions_of_bonding": 3, "is_polar": false, "nearest_neighbours_Å": {"Ra–S": 3.29}, "neighbours": {"Ra": "6 S at 3.29 Å [RaS₆ octahedron]", "S": "6 Ra at 3.29 Å"}, "lowest_mixture_of_other_formulas": [{"formula": "Ra6S5", "space_group": "C2/m", "share_of_atoms": 0.688, "formation_energy_eV_per_atom": -2.034, "structure_is_by_analogy": true}, {"formula": "Ra2S3", "space_group": "I4_1md", "share_of_atoms": 0.312, "formation_energy_eV_per_atom": -1.848, "structure_is_by_analogy": true}], "energy_above_that_mixture_meV_per_atom": -313}, "measured": ["Measured: density 6.03 g/cm³."], "notes_on_the_results": {"notes": ["Through its 6 S, Ra shares edges with 12 Ra, and corners with 6 Ra (Ra–S–Ra 180°).", "The relaxed crystal is itself among the listed phases, one built by analogy with a form of BaS.", "No moments survive from a start with parallel spins.", "The band gap is direct, at X."]}, "run_times": {"relaxation_and_ground_state": ["The learned potential PET-MAD, first guess at the structure, which DFT may not use (2 atoms): 9 s on 4 vCPUs (AMD EPYC).", "r²SCAN+rVV10 single point, 2 runs (2 atoms, 5×5×5 k-mesh): 4 s and 10 s (spin-polarised) on 4 vCPUs (AMD EPYC).", "r²SCAN+rVV10 relaxation, 2 runs (2 atoms): 9 s (8×8×8 k-mesh, 3 steps) and 12 s (5×5×5 k-mesh, 4 steps) on 4 vCPUs (AMD EPYC).", "r²SCAN+rVV10 single point with band energies, 3 runs (2 atoms, 5×5×5 k-mesh): from 4 s (bands at 13 k-points) to 5 s (bands at 47 k-points) on 4 vCPUs (AMD EPYC), summing to 13 s.", "r²SCAN+rVV10+SOC single point with band energies, 2 runs (2 atoms, 5×5×5 k-mesh): 13 s (bands at 6 k-points) and 23 s (with a search for the band edges over many further k-points) on 4 vCPUs (AMD EPYC).", "Together these used 6.2 vCPU-minutes."]}}